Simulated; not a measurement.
{"formula": "ErNiGe", "space_group": "Pnma", "property": "orbital make-up of the electronic states", "method": {"name": "r²SCAN, with Löwdin's projections of the states", "program": "our DFT code", "known_error": "In our tests on 61 crystals, our DFT code and VASP agreed within 0.05 eV on a centre and 1 point on a share nine times in ten, but another choice of orbitals often changes a share by 10 to 60% of itself, and typically moves a centre by 0.1 eV, or by 0.3 for an early metal's d and 0.7 for a metal's p."}, "notes": ["Our DFT code projects the states on free atoms' orbitals, made orthogonal by Löwdin's method, and our own script averages over energy, so counts and shares are approximate.", "A shell's centre is the mean energy of the middle 80% of its filled states, over all its element's atoms, and its marks are the means around their 10% and 90% points. Its count includes its share of the bonds, so a formally empty shell has one too.", "Energies are from the Fermi level, and states are counted down to −12 eV, or −17 for Er 5d, Ge 4s and Ge 4p. A shell may have gaps between its marks, so its centre is a mean and needn't be a level. Weight in a distant band can pull a mark far out, and the centre too.", "Densities of states are of both spins, and are converged to about 5%, except beside narrow peaks and in dips. Those at the Fermi level are averaged over about 0.1 eV, so beside a steep edge they take in its tail.", "The rest of the states lies in shells that aren't named, such as most elements' outer s, or in no orbital, as between the atoms. Most metals' empty p shells aren't projected on, so their neighbours' counts and shares take in part of that weight.", "The d shell of Er is wide enough to take in part of the neighbours' states, so its weight in the filled states and at the Fermi level can be too high.", "The remaining notes are on the crystal's structure and ground state.", "Er is calculated as trivalent, with its 4f electrons held in the core, so their moment and levels are left out. Its PAW file is pslibrary's, regenerated with an added f projector that was set by agreement with VASP."], "caution": "The crystal's structure or ground state is in some doubt; see the notes after the results.", "values": {"filled_shells": {"Er 5d": {"electrons_per_atom": 2.2, "centre_eV": -2.76, "lower_mark_eV": -7.7, "upper_mark_eV": -0.5}, "Ni 3d": {"electrons_per_atom": 8.8, "centre_eV": -1.89, "lower_mark_eV": -3.1, "upper_mark_eV": -0.9}, "Ge 4s": {"electrons_per_atom": 1.3, "centre_eV": -9.03, "lower_mark_eV": -10.0, "upper_mark_eV": -5.8}, "Ge 4p": {"electrons_per_atom": 3.2, "centre_eV": -2.93, "lower_mark_eV": -4.9, "upper_mark_eV": -0.6}}, "states_at_the_fermi_level_per_eV_per_atom": 0.51, "mean_states_per_eV_per_atom_in_ranges_from_the_fermi_level": {"−1.5 to 0 eV": 0.86, "−0.3 to 0 eV": 0.61, "0 to 0.3 eV": 0.41, "0 to 1.5 eV": 0.44}, "shares_at_the_fermi_level_percent": {"Ni 3d": 37, "Er 5d": 30, "Ge 4p": 26, "Ge 4s": 1, "the rest": 6}, "states_at_the_fermi_level_per_eV_per_atom_of_its_element": {"Er 5d": 0.46, "Ni 3d": 0.58, "Ge 4s": 0.019, "Ge 4p": 0.39}}, "structure": {"cell": {"a": 6.819, "b": 4.176, "c": 7.194}, "sites": [["Er", "4c", 0.0078, 0.25, 0.2075], ["Ni", "4c", 0.3085, 0.25, 0.9191], ["Ge", "4c", 0.1985, 0.25, 0.5893]], "relaxed_in": "r²SCAN", "starting_structure": "a calculated one from the Materials Project"}, "ground_state": {"method": "r²SCAN", "program": "our DFT code", "energy_above_hull_meV_per_atom": 0, "magnetic_order_without_4f_moments": "none"}, "notes_on_the_results": {"notes": ["Within 1.5 eV of the Fermi level the density of states, per eV and atom and averaged over about 0.1 eV, is highest (1.97) at the lower end of that range. Within 1.5 eV of the Fermi level it is lowest (0.28) at +0.55 eV.", "The remaining notes are on the crystal's structure and ground state.", "Learned potentials relaxed some other structures of this formula and put them higher, and DFT didn't calculate them, so one may still be lower."]}, "run_times": {"this_property": ["Our DFT code, r²SCAN single point with density of states (12 atoms, 225 k-points, 1,440-point k-mesh for the density of states): 39 s on 16 vCPUs (AMD EPYC)."]}}